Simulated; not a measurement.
{"formula": "PbBi4S7", "space_group": "Cm", "property": "relaxed structure and formation energy", "method": {"name": "r²SCAN+rVV10", "program": "dft", "known_error": "On compounds with a large volume per atom in our tests, it missed measured formation enthalpies by 0.06 eV per atom and volumes by 1.7% on average. Its competing phases and elements may have used any of our builds. Put on one zero, their energies agreed within 0.13 meV per atom in nine of ten, but about one magnetic run in fifty ended in another state."}, "notes": ["A learned potential took the relaxation's first steps, and DFT finished it. No distortion of lower symmetry was looked for, except any that an order of spins or orbitals brings, so the crystal may be unstable against one.", "The values with spin–orbit coupling rest on a further run, with no atom moved. All the others leave it out. In our tests on four compounds of Pb, formation energies lay 0.12 eV per atom below measured enthalpies on average without the coupling, and 0.03 below with it.", "The hull is built from a list of measured and predicted phases of these elements, in the same method. Most of those were relaxed by a learned potential and then loosely by DFT, which in a few left the potential's cell as it was.", "Without spin–orbit coupling, which lowers free atoms of Tl, Pb, Bi and Po, the cohesive energy is too high.", "A label such as Bi1 counts that element's sites, in the structure's order.", "The formation energy is relative to fcc Pb, rhombohedral Bi and orthorhombic S₈.", "Its two gaps alone don't show whether spin–orbit coupling has inverted the bands.", "Without spin–orbit coupling, the gap in r²SCAN+rVV10 of a compound of Pb, Bi or Po can be far wider than the real one, as it is in PbTe and Bi₂Te₃.", "With spin–orbit coupling a gap in r²SCAN+rVV10 is usually too narrow, unless the bands are inverted, so it needn't be nearer the real one than the gap without."], "caution": "Some of these results are doubtful; see the notes after them.", "structure": {"cell": {"a": 13.306, "b": 4.003, "c": 12.08, "beta": 105.25}, "sites": [["Pb", "2a", 0, 0, 0], ["Bi", "2a", 0.222, 0, 0.7751], ["Bi", "2a", 0.3345, 0, 0.2129], ["Bi", "2a", 0.4632, 0, 0.6362], ["Bi", "2a", 0.6427, 0, 0.3686], ["S", "2a", 0.0735, 0, 0.5596], ["S", "2a", 0.2888, 0, 0.4284], ["S", "2a", 0.3529, 0, 0.9938], ["S", "2a", 0.6077, 0, 0.8425], ["S", "2a", 0.6843, 0, 0.1635], ["S", "2a", 0.8628, 0, 0.7359], ["S", "2a", 0.9948, 0, 0.2465]], "relaxed_in": "r²SCAN+rVV10", "before_relaxation": {"source": "a calculated one from the Materials Project", "space_group": "Cm", "cell": {"a": 13.409, "b": 4.019, "c": 12.22, "beta": 105.34}, "sites": [["Pb", "2a", 0, 0, 0], ["Bi", "2a", 0.2293, 0, 0.7749], ["Bi", "2a", 0.3394, 0, 0.2144], ["Bi", "2a", 0.4714, 0, 0.6384], ["Bi", "2a", 0.6488, 0, 0.3656], ["S", "2a", 0.0805, 0, 0.5636], ["S", "2a", 0.293, 0, 0.4271], ["S", "2a", 0.3558, 0, 0.9957], ["S", "2a", 0.615, 0, 0.8402], ["S", "2a", 0.6895, 0, 0.1643], ["S", "2a", 0.8717, 0, 0.7398], ["S", "2a", 0.9981, 0, 0.247]]}}, "values": {"formation_energy_eV_per_atom": -0.484, "energy_above_hull_meV_per_atom": 8, "cohesive_energy_eV_per_atom": 3.39, "band_gap_eV": 1.18, "gap_is_direct": true, "least_direct_gap_eV": 1.18, "density_g_per_cm3": 6.78, "volume_Å3_per_atom": 25.87, "magnetic_order": "none", "formation_energy_with_spin_orbit_eV_per_atom": -0.353, "band_gap_with_spin_orbit_eV": 0.52, "least_direct_gap_with_spin_orbit_eV": 0.58, "dimensions_of_bonding": 3, "is_polar": true, "nearest_neighbours_Å": {"Bi–S": 2.68, "Pb–S": 2.79}, "neighbours": {"Pb": "8 S at 2.79 to 3.37 Å", "Bi1, Bi2 and Bi3": "6 S at 2.72 to 2.94 Å [BiS₆ octahedron, angles 83 to 102°]", "Bi4": "7 S (5 at 2.68 to 2.92 and 2 at 3.36 Å)", "S1": "5 Bi (2 at 2.78, 1 at 2.82 and 2 at 3.36 Å)", "S2": "4 Bi (2 at 2.75, 1 at 2.82 and 1 at 2.94 Å)", "S3": "2 Bi at 2.72 and 2.75 Å and 2 Pb at 2.79 Å", "S4 and S5": "3 Bi at 2.68 to 2.78 Å and 2 Pb at 3.33 to 3.37 Å", "S6": "4 Bi (2 at 2.84 and 2 at 2.86 Å) and 1 Pb at 3.23 Å", "S7": "4 Bi (2 at 2.88 and 2 at 2.92 Å) and 1 Pb at 3.00 Å"}, "shortest_distances_of_other_pairs_Å": {"Bi–Bi": 3.95}, "lowest_mixture_of_other_formulas": [{"formula": "PbBi2S4", "space_group": "Pnma", "share_of_atoms": 0.583, "formation_energy_eV_per_atom": -0.519, "structure_is_from": "the Materials Project"}, {"formula": "Bi2S3", "space_group": "Pnma", "share_of_atoms": 0.417, "formation_energy_eV_per_atom": -0.454, "structure_is_from": "the Materials Project"}], "energy_above_that_mixture_meV_per_atom": 8}, "measured": ["Measured on PbBi4S7 (cannizzarite (bonchevite)): density 6.611 g/cm³ (pycnometer).", "Measured on PbBi4S7 (cannizzarite (bonchevite)): density 6.8 g/cm³ (micromethod).", "Measured on PbBi4S7 (monoclinic): density 6.74 g/cm³ (single crystal, calculated from lattice parameters, composition approximate)."], "notes_on_the_results": {"notes": ["Through its 8 S, Pb shares faces with 2 Pb, edges with 10 Bi, and corners with 4 Bi. Through its 6 to 7 S, each Bi shares faces with 0 to 2 Bi, edges with 2 to 3 Pb and 4 to 6 Bi, and corners with 0 to 2 Pb and 4 to 8 Bi.", "Learned potentials relaxed some other structures of this formula and put them higher, and DFT didn't calculate them, so one may still be lower.", "No moments survive from a start with parallel spins.", "The band gap is direct, at the zone-boundary point k = (1, 0, 0). Here k is in the reciprocal axes of the conventional cell."]}, "run_times": {"relaxation_and_ground_state": ["r²SCAN+rVV10 single point, 3 runs (12 atoms): from 5 s (25 k-points) to 24 s (120 k-points) on 4 vCPUs (AMD EPYC 9R45), summing to 45 s.", "r²SCAN+rVV10 relaxation (12 atoms, 36 k-points, 10 steps): 42 s on 4 vCPUs (Intel Xeon 6975P-C).", "r²SCAN+rVV10 single point with band energies, 3 runs (12 atoms, 36 k-points): from 13 s (bands at 15 k-points) to 57 s (bands at 70 k-points) on 4 vCPUs, summing to 89 s.", "r²SCAN+rVV10+SOC single point with band energies (12 atoms, 25 k-points, bands at 10 k-points): 85 s on 4 vCPUs (Intel Xeon Platinum 8259CL).", "r²SCAN+rVV10+SOC single point with band energies (12 atoms, 25 k-points, with a search for the band edges over many further k-points): 19 s on 16 vCPUs (Intel Xeon).", "Together these used 22 vCPU-minutes."]}}